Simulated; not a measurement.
{"formula": "Nb2RuGa3", "space_group": "P6_3/mmc", "property": "electric field gradients and quadrupole couplings", "method": {"name": "r²SCAN", "program": "dft", "known_error": "In our tests on 74 crystals, 83 quadrupole couplings of various elements lay typically 10% from the measured ones, and within 25% four times in five, though small ones can be far off."}, "notes": ["The gradients are for atoms at rest. Vzz is the tensor's principal value of largest size. A coupling is the size of eQVzz/h, for the isotope's tabulated quadrupole moment Q (Stone, IAEA, INDC(NDS)-0833, 2021)."], "caution": "Some of these results are doubtful; see the notes after them.", "values": {"sites": {"Nb": {"Vzz_1e21_V_per_m2": 1.12, "asymmetry": 0.0, "isotope": "93Nb", "quadrupole_coupling_size_MHz": 8.66, "highest_NQR_line_MHz": 1.44}, "Ru": {"Vzz_1e21_V_per_m2": -0.42, "asymmetry": 0.0, "isotope": "101Ru", "quadrupole_coupling_size_MHz": 4.7, "highest_NQR_line_MHz": 1.41}, "Ga": {"Vzz_1e21_V_per_m2": -6.83, "asymmetry": 0.26, "Vzz_axis": "along c", "isotope": "69Ga", "quadrupole_coupling_size_MHz": 28.3, "highest_NQR_line_MHz": 14.3}}}, "structure": {"cell": {"a": 5.125, "c": 8.044}, "sites": [["Nb", "4f", "1/3", "2/3", 0.0701], ["Ru", "2a", 0, 0, 0], ["Ga", "6h", 0.8295, 0.659, 0.25]], "relaxed_in": "r²SCAN", "starting_structure": "a calculated one from the Alexandria database"}, "ground_state": {"method": "r²SCAN", "program": "dft", "energy_above_hull_meV_per_atom": 43, "magnetic_order": "none"}, "notes_on_the_results": {"notes": ["By Löwdin's projections, Ga's p orbital along the axis of Vzz holds 0.90 electrons, and the two across it 0.73 each on average. These counts move charge from anions to cations, so they compare only between sites with like neighbours, and to about 0.03 electron. In our tests an imbalance of under 0.2 electron followed the gradient poorly.", "At Nb and Ru, a coarser mesh of k-points may change the gradient by up to a quarter, or by 0.04 × 10²¹ V/m² where it is small."]}, "run_times": {"this_property": ["r²SCAN single point with electric field gradients (12 atoms, 1,176 k-points): 10 s on 16 vCPUs (Intel Xeon).", "r²SCAN single point with electric field gradients (12 atoms, 600 k-points): 34 s on 4 vCPUs (Intel Xeon).", "r²SCAN single point (12 atoms, 600 k-points): 43 s on 4 vCPUs (Intel Xeon).", "Together these used 7.8 vCPU-minutes."]}}